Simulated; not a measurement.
{"formula": "Co2HfSn", "space_group": "Fm-3m", "property": "vacancy", "of": {"defect": "Hf vacancy", "ends_as": "Co on Hf's site beside a vacancy of Co", "charge": 0}, "method": {"name": "r²SCAN supercell, relaxed in a fixed cell", "program": "dft", "known_error": "In 25 pure metals the vacancy's energy was 0.3 eV from the measured one on average and up to 1.1 eV off; no alloy or metallic compound was checked, and of magnetic compounds only two oxides, whose O vacancies were 0.3 and 0.9 eV too high."}, "notes": ["It is in a ferromagnetic supercell of 64 atoms that repeats every 10.8 Å.", "In the compound the chemical potential of Hf is at most its element's, and wherever it is lower, the vacancy costs less by as much.", "The values leave out spin–orbit coupling.", "The remaining notes are on the crystal's structure and ground state.", "r²SCAN can give a metal moments that are too large, or that the real one lacks, and can choose the wrong order."], "structure": {"cell": {"a": 6.221}, "sites": [["Co", "8c", 0.25, 0.25, 0.25], ["Hf", "4a", 0, 0, 0], ["Sn", "4b", 0.5, 0.5, 0.5]], "relaxed_in": "r²SCAN", "starting_structure": "a measured one from the Crystallography Open Database"}, "values": {"formation_energy_with_its_atom_put_in_its_element_eV": 3.38, "the_same_with_no_atom_moved_eV": 4.51, "element_as": "hcp Hf (space group P6_3/mmc)", "change_of_net_moment_muB": 2.0}, "ground_state": {"method": "r²SCAN", "program": "dft", "energy_above_hull_meV_per_atom": 0, "magnetic_order": "ferromagnetic"}, "notes_on_the_results": {"notes": ["Relaxing moves the nearest atoms: 8 Co by 0.10 to 2.66 Å inwards; 6 Sn by under 0.01 Å on average. One Co atom moves into the empty site and leaves its own, so the defect is an antisite beside a vacancy of Co. The distances that shorten by 0.4 Å or more, to under 3.6 Å, are 3 Co–Co from 3.11 to 2.57 Å, 3 Co–Co from 4.40 to 2.59 Å, 1 Co–Co from 5.39 to 2.62 Å and 3 Co–Sn from 5.16 to 3.15 Å.", "A learned potential (PET-OMat) gave DFT its first guess. It also pushed the atoms around this vacancy to look for other minima, and the lowest that it reached in that way led DFT to the form that counts. Such a search can miss a still lower one. Also relaxed: the same site from its first guess, 0.71 eV higher (its largest move is Sn's 0.11 Å). That comparison is only on the relaxation's coarser k-points."]}, "run_times": {"this_property": ["The learned potential PET-OMat, relaxations of a supercell with a vacancy (63 atoms, 1 defect position): 24 s on 16 vCPUs (AMD EPYC).", "r²SCAN relaxation in a fixed cell, 2 runs (3×3×3 k-mesh, spin-polarised): 80 s (64 atoms, 4 steps) and 3.0 min (63 atoms, 5 steps) on 16 vCPUs.", "r²SCAN relaxation in a fixed cell (63 atoms, 3×3×3 k-mesh, spin-polarised, 4 steps): 5 s on one H100 GPU.", "r²SCAN single point, 2 runs (4 atoms, spin-polarised): 4 s (432 k-points) and 9 s (3,456 k-points) on 4 vCPUs.", "r²SCAN single point, 2 runs (63 atoms, spin-polarised): 1.7 min (3×3×3 k-mesh) and 5.3 min (6×6×6 k-mesh) on 16 vCPUs (AMD EPYC).", "Together these used 3.2 vCPU-hours and 5 s of an H100.", "Its runs, timed or not, include those on the perfect crystal, but not any shared ones behind its element's energy."]}}